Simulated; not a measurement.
{"formula": "SrP2O6", "space_group": "P2_1/c", "property": "phonon spectrum", "method": {"name": "harmonic phonons by finite displacements in r²SCAN", "program": "The DFT code for the forces and phonopy 4.13 for the interpolation, with our own scripts for the force constants and sums", "known_error": "In our tests of r²SCAN on insulators without moments, the highest optical frequency at Γ, without any longitudinal shift, was typically 1.3% from the measured one (91 crystals) and the entropy at 298 K 1.2% (62), with nine in ten within about 6 and 4%, but one soft polar mode was 30% too low."}, "notes": ["The force constants are from frozen waves at 12 distinct wavevectors, on a superlattice that is at least 18 Å across.", "The LO–TO splitting is from Born charges and ε∞ found by perturbation theory with r²SCAN.", "The optical frequencies at Γ are without the shift of the longitudinal modes.", "The sums over the modes are given whether or not the crystal survives to each temperature, and leave out anharmonicity and thermal expansion.", "An instability between the calculated wavevectors could be missed, as could a weak one to a uniform strain.", "The Debye temperature is that of a Debye spectrum with the same mean frequency, and can lie far from the usual one, which rests on the sound waves.", "The dispersion's lines are in the reciprocal axes of the conventional cell, and run from Γ up to the wave that doubles the primitive cell. A point with * is interpolated, which is least sure for the lowest branches, and can make a real mode imaginary. At ζ = 0 the longitudinal modes have their shift for that direction. Only the lowest and the highest modes are listed, and … stands for the rest.", "Wavevectors q are in the reciprocal axes of the conventional cell.", "The remaining notes are on the crystal's structure and ground state.", "The gap in r²SCAN is typically 20 to 30% too narrow, by our tests."], "caution": "The crystal's structure or ground state is in some doubt; see the notes after the results.", "values": {"has_imaginary_modes": false, "highest_frequency_cm-1": 1354, "optical_frequencies_at_gamma_cm-1": [48, 63, 70, 73, 75, 78, 78, 82, 88, 90, 90, 97, 105, 112, 117, 133, 134, 144, 144, 148, 153, 155, 160, 166, 167, 168, 171, 179, 180, 180, 186, 187, 187, 234, 237, 241, 245, 281, 284, 289, 291, 294, 294, 298, 299, 379, 385, 385, 388, 399, 401, 402, 402, 432, 434, 435, 436, 481, 481, 491, 495, 500, 500, 500, 500, 558, 560, 563, 565, 600, 600, 609, 611, 690, 693, 695, 699, 775, 777, 788, 790, 863, 863, 863, 863, 1015, 1016, 1028, 1031, 1061, 1073, 1084, 1110, 1144, 1147, 1162, 1163, 1240, 1243, 1261, 1271, 1290, 1298, 1307, 1352], "highest_longitudinal_frequency_at_gamma_cm-1": 1354, "frequencies_at_zone_boundary_cm-1": {"q = (0, 1/2, 0)": [36, 36, 48, 48, 64, 64, 74, 74, 78, 78, 86, 86, 89, 89, 103, 103, 108, 108, 125, 125, 144, 144, 152, 152, 163, 163, 169, 169, 174, 174, 176, 176, 182, 182, 190, 190, 236, 236, 250, 250, 284, 284, 285, 285, 297, 297, 298, 298, 382, 382, 387, 387, 400, 400, 403, 403, 434, 434, 436, 436, 488, 488, 495, 495, 499, 499, 502, 502, 560, 560, 563, 563, 605, 605, 611, 611, 691, 691, 697, 697, 783, 783, 790, 790, 863, 863, 863, 863, 1023, 1023, 1031, 1031, 1078, 1078, 1112, 1112, 1146, 1146, 1163, 1163, 1242, 1242, 1264, 1264, 1302, 1302, 1340, 1340], "q = (0, 0, 1/2)": [38, 38, 48, 48, 64, 64, 69, 69, 76, 76, 88, 88, 94, 94, 99, 99, 104, 104, 131, 131, 149, 149, 155, 155, 159, 159, 165, 165, 173, 173, 176, 176, 186, 186, 208, 208, 236, 236, 242, 242, 283, 283, 290, 290, 294, 294, 299, 299, 382, 382, 387, 387, 399, 399, 403, 403, 434, 434, 435, 435, 481, 481, 494, 494, 499, 499, 501, 501, 559, 559, 564, 564, 600, 600, 609, 609, 694, 694, 699, 699, 776, 776, 789, 789, 863, 863, 863, 863, 1015, 1015, 1030, 1030, 1066, 1066, 1094, 1094, 1152, 1152, 1162, 1162, 1254, 1254, 1271, 1271, 1292, 1292, 1353, 1353], "q = (0, 1/2, 1/2)": [48, 48, 50, 50, 54, 54, 62, 62, 70, 70, 94, 94, 99, 99, 99, 99, 123, 123, 125, 125, 148, 148, 152, 152, 159, 159, 168, 168, 174, 174, 177, 177, 185, 185, 186, 186, 239, 239, 241, 241, 284, 284, 285, 285, 297, 297, 298, 298, 383, 383, 385, 385, 399, 399, 404, 404, 435, 435, 436, 436, 488, 488, 495, 495, 500, 500, 500, 500, 561, 561, 562, 562, 606, 606, 607, 607, 693, 693, 696, 696, 784, 784, 785, 785, 863, 863, 863, 863, 1024, 1024, 1027, 1027, 1078, 1078, 1087, 1087, 1152, 1152, 1161, 1161, 1255, 1255, 1262, 1262, 1307, 1307, 1340, 1340], "q = (1/2, 0, 1/2)": [62, 62, 80, 80, 83, 83, 98, 98, 101, 101, 108, 108, 118, 118, 119, 119, 122, 122, 130, 130, 132, 132, 134, 134, 159, 159, 171, 171, 178, 178, 186, 186, 205, 205, 207, 207, 270, 270, 274, 274, 291, 291, 294, 294, 332, 332, 337, 337, 346, 346, 352, 352, 428, 428, 430, 430, 433, 433, 438, 438, 469, 469, 485, 485, 491, 491, 513, 513, 554, 554, 557, 557, 570, 570, 571, 571, 736, 736, 741, 741, 767, 767, 772, 772, 954, 954, 959, 959, 998, 998, 1006, 1006, 1103, 1103, 1105, 1105, 1115, 1115, 1130, 1130, 1251, 1251, 1254, 1254, 1286, 1286, 1297, 1297], "q = (1/2, 0, 0)": [63, 65, 71, 82, 83, 84, 95, 96, 96, 101, 105, 108, 108, 112, 114, 116, 122, 126, 129, 137, 138, 138, 140, 147, 157, 161, 162, 172, 175, 180, 186, 191, 193, 201, 205, 218, 270, 271, 273, 275, 290, 291, 292, 295, 331, 334, 336, 339, 341, 349, 349, 355, 428, 428, 429, 431, 434, 434, 437, 438, 468, 470, 484, 486, 490, 492, 512, 515, 555, 555, 555, 556, 570, 570, 571, 572, 736, 737, 737, 744, 767, 770, 770, 772, 949, 956, 960, 961, 997, 1000, 1000, 1017, 1100, 1102, 1107, 1109, 1118, 1119, 1124, 1128, 1242, 1243, 1259, 1263, 1287, 1287, 1288, 1303], "q = (1/2, 1/2, 1/2)": [67, 67, 82, 82, 89, 89, 96, 96, 98, 98, 103, 103, 109, 109, 112, 112, 125, 125, 132, 132, 137, 137, 143, 143, 165, 165, 166, 166, 177, 177, 186, 186, 201, 201, 205, 205, 272, 272, 273, 273, 293, 293, 293, 293, 334, 334, 335, 335, 348, 348, 349, 349, 429, 429, 429, 429, 434, 434, 437, 437, 477, 477, 477, 477, 501, 501, 503, 503, 554, 554, 557, 557, 570, 570, 572, 572, 737, 737, 741, 741, 767, 767, 772, 772, 955, 955, 958, 958, 1001, 1001, 1003, 1003, 1104, 1104, 1105, 1105, 1115, 1115, 1130, 1130, 1252, 1252, 1253, 1253, 1288, 1288, 1296, 1296], "q = (1/2, 1/2, 0)": [69, 69, 78, 78, 89, 89, 94, 94, 95, 95, 103, 103, 110, 110, 115, 115, 126, 126, 130, 130, 135, 135, 144, 144, 164, 164, 168, 168, 176, 176, 186, 186, 198, 198, 210, 210, 270, 270, 275, 275, 292, 292, 294, 294, 332, 332, 337, 337, 345, 345, 351, 351, 428, 428, 432, 432, 432, 432, 438, 438, 476, 476, 478, 478, 500, 500, 504, 504, 555, 555, 556, 556, 570, 570, 571, 571, 737, 737, 741, 741, 768, 768, 771, 771, 953, 953, 960, 960, 997, 997, 1009, 1009, 1101, 1101, 1108, 1108, 1118, 1118, 1126, 1126, 1242, 1242, 1261, 1261, 1286, 1286, 1297, 1297]}, "dispersion_cm-1": {"(ζ, 0, 0)": {"ζ = 0": [0, 0, 0, 48, 63, 70, 73, 75, 78, 78, 82, 88, 90, 90, 97, 112, 116, 131, "…", 1271, 1290, 1298, 1309, 1352], "ζ = 1/4": [45, 52, 67, 70, 72, 72, 82, 90, 92, 95, 98, 101, 110, 110, 113, "…", 1266, 1288, 1291, 1297, 1327], "ζ = 1/2": [63, 65, 71, 82, 83, 84, 95, 96, 96, 101, 105, 108, 109, 112, 114, "…", 1259, 1263, 1287, 1287, 1288, 1303]}, "(0, ζ, 0)": {"ζ = 0": [0, 0, 0, 48, 63, 70, 73, 75, 78, 78, 82, 88, 90, 94, 97, 105, 112, 117, "…", 1272, 1290, 1307, 1329, 1352], "ζ = 1/4*": [20, 25, 36, 46, 66, 66, 71, 76, 77, 81, 84, 86, 90, 92, 98, "…", 1268, 1295, 1306, 1332, 1348], "ζ = 1/2": [36, 36, 48, 48, 64, 64, 74, 74, 78, 78, 86, 86, 89, 89, 103, 103, 108, 108, 125, 125, 144, 144, 152, 152, 163, 163, 169, 169, 174, 174, "…", 1163, 1163, 1242, 1242, 1264, 1264, 1302, 1302, 1340, 1340]}, "(0, 0, ζ)": {"ζ = 0": [0, 0, 0, 48, 63, 70, 74, 75, 78, 78, 82, 88, 90, 90, 97, 105, 112, 120, "…", 1271, 1290, 1298, 1352, 1354], "ζ = 1/4*": [19, 26, 41, 51, 55, 69, 70, 72, 76, 82, 83, 87, 94, 94, 96, "…", 1271, 1290, 1296, 1353, 1354], "ζ = 1/2": [38, 38, 48, 48, 64, 64, 69, 69, 76, 76, 88, 88, 95, 95, 99, 99, 104, 104, 131, 131, 149, 149, 155, 155, 159, 159, 165, 165, 173, 173, "…", 1162, 1162, 1254, 1254, 1271, 1271, 1292, 1292, 1353, 1353]}}, "density_of_states": {"bin_width_cm-1": 100, "percent_of_modes": [10, 22, 9, 8, 10, 10, 2, 6, 1, 3, 6, 4, 6, 2]}, "mean_frequency_cm-1": 503, "mean_frequency_by_element_cm-1": {"Sr": 125, "P": 637, "O": 521}, "debye_temperature_of_the_mean_frequency_K": 965, "widest_gap_cm-1": 77, "branch_groups": [{"branches": 36, "range_cm-1": [0, 222], "kinetic_energy_percent": {"O": 53, "Sr": 32, "P": 14}}, {"branches": 24, "range_cm-1": [233, 444], "kinetic_energy_percent": {"O": 84, "P": 15}}, {"branches": 16, "range_cm-1": [468, 614], "kinetic_energy_percent": {"O": 70, "P": 30}}, {"branches": 4, "range_cm-1": [690, 744], "kinetic_energy_percent": {"O": 65, "P": 35}}, {"branches": 4, "range_cm-1": [767, 790], "kinetic_energy_percent": {"P": 55, "O": 45}}, {"branches": 4, "range_cm-1": [863, 973], "kinetic_energy_percent": {"O": 83, "P": 17}}, {"branches": 4, "range_cm-1": [997, 1035], "kinetic_energy_percent": {"O": 87, "P": 13}}, {"branches": 8, "range_cm-1": [1061, 1163], "kinetic_energy_percent": {"O": 72, "P": 28}}, {"branches": 4, "range_cm-1": [1240, 1272], "kinetic_energy_percent": {"O": 54, "P": 46}}, {"branches": 4, "range_cm-1": [1285, 1354], "kinetic_energy_percent": {"O": 56, "P": 44}}], "zero_point_energy_meV_per_atom": 93.5, "vibrational_free_energy_meV_per_atom": {"50 K": 93, "100 K": 91, "200 K": 82, "298 K": 67, "600 K": -12, "1000 K": -167}, "vibrational_entropy_J_per_K_mol_atoms": {"50 K": 1.7, "100 K": 5.3, "200 K": 12.3, "298 K": 18.0, "600 K": 31.2, "1000 K": 42.7}, "isochoric_heat_capacity_J_per_K_mol_atoms": {"50 K": 3.4, "100 K": 7.5, "200 K": 12.7, "298 K": 16.1, "600 K": 21.3, "1000 K": 23.4}, "isochoric_specific_heat_at_298_K_J_per_g_K": 0.59, "mean_on_site_force_constant_N_per_m": {"Sr": 98, "P": 1042, "O": 384}, "rms_displacement_along_one_axis_at_298_K_Å": {"Sr": 0.096, "P": 0.09, "O": 0.116}, "rms_displacement_along_one_axis_at_0_K_Å": {"Sr": 0.043, "P": 0.044, "O": 0.063}, "rms_displacement_by_axis_at_298_K_Å": {"Sr": {"a": 0.104, "b": 0.09, "c": 0.095}, "P": {"a": 0.084, "b": 0.092, "c": 0.094}, "O": {"a": 0.11, "b": 0.117, "c": 0.121}}}, "structure": {"cell": {"a": 4.505, "b": 10.923, "c": 10.41, "beta": 91.67}, "sites": [["Sr", "4e", 0.0294, 0.1926, 0.0138], ["P", "4e", 0.0698, 0.5125, 0.7834], ["P", "4e", 0.4358, 0.6519, 0.2071], ["O", "4e", 0.0175, 0.121, 0.6431], ["O", "4e", 0.0411, 0.5141, 0.6398], ["O", "4e", 0.1012, 0.6109, 0.1693], ["O", "4e", 0.395, 0.0279, 0.3306], ["O", "4e", 0.4695, 0.6732, 0.348], ["O", "4e", 0.4985, 0.2485, 0.8858]], "relaxed_in": "r²SCAN", "starting_structure": "a calculated one from the Materials Project"}, "ground_state": {"method": "r²SCAN", "program": "dft", "energy_above_hull_meV_per_atom": 7, "magnetic_order": "none"}, "notes_on_the_results": {"notes": ["The zone's boundary is listed only where a wave doubles the cell. The softest mode there has 43% of its kinetic energy on Sr, 34% on O and 23% on P, and moves the atoms mostly along a. Sr moves furthest.", "The remaining notes are on the crystal's structure and ground state.", "The crystal lies 7 meV per atom above another structure of this formula, a measured one (COD 8104077) in space group P2_1/c too but with its atoms arranged differently."]}, "run_times": {"this_property": ["r²SCAN single point, 357 runs: from 11 s (36 atoms, 32 k-points) to 2.9 min (144 atoms, 8 k-points) on 16 vCPUs, summing to 4.1 h.", "r²SCAN DFPT permittivity and Born charges with their ground state (36 atoms, 20 k-points, further k-points of its own for the field's response): 30 s on 16 vCPUs (AMD EPYC).", "phonopy, phonon spectrum and thermal properties from given force constants (36 atoms): 15 s on 4 vCPUs (AMD EPYC).", "phonopy, phonon density of states from given force constants (36 atoms): 7 s on 4 vCPUs (AMD EPYC).", "phonopy, phonon dispersion from given force constants (36 atoms): 3 s on 4 vCPUs (AMD EPYC).", "Together these used 65 vCPU-hours."]}}